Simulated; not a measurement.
{"series": "surface segregation, as the cover changes (dopant: Se; crystal: Ge; face: (001)-2×1; in a cell of four dimers)", "what_changes": "the cover", "about": "These values are gathered from the members' own records, and the series may have further members that aren't given here. A pair of members is compared in the methods that have both. The methods disagree on it if two put it in opposite orders, each by more than any stated margin, and it's otherwise too close to tell if one is within that margin. Signs are counted likewise. A percentage is null where the mean size is within the margin. Agreement between methods doesn't show that they're right.", "quantities": [{"quantity": "the segregation energy from a deep layer to the lowest site in the outermost layer of the atoms that it replaces, with any cover left in place, in eV", "methods_and_checks": ["Plane-wave PAW DFT on slabs in the DFT code, with no zero-point terms. The structures were relaxed with r²SCAN+rVV10, and any other method is a single point on those. This sort of step missed our check against measurements. Against 6 measured segregation enthalpies on Si(001) and Ge(001), r²SCAN+rVV10 was off by 0.29 eV on average (53% of their mean size), and too low in 4. On the same structures the error was 0.30 eV (53%) in HSE06-D3(BJ), 0.26 eV (47%) in rev-vdW-DF2, 0.28 eV (51%) in RPBE. Of 9 differences over 0.3 eV between those cases, r²SCAN+rVV10 had the right sign in 8, and was off by 0.39 eV (72%) on average. The references are all one laboratory's, from growth that may not have reached equilibrium, and no compound was checked. RPBE has no dispersion term, so can put a state that dispersion binds, as it does a large adsorbed molecule, far too high. The methods' agreement is therefore also counted without it. "], "members": [{"member": "Cl", "note": "Other bonds changed too, so its value isn't this step's."}, {"member": "H", "note": "Its own record lists a doubt.", "r²SCAN+rVV10": -0.93, "HSE06-D3(BJ)": -1.12, "rev-vdW-DF2": -0.77, "RPBE": -0.8}, {"member": "none", "note": "Its own record lists a doubt. On a finer k-mesh, r²SCAN+rVV10 gives -3.0 eV.", "r²SCAN+rVV10": -2.94, "HSE06-D3(BJ)": -3.14, "rev-vdW-DF2": -2.5, "RPBE": -2.6}], "agreement": {"margin": 0.03, "all methods but RPBE": {"on_each_member's_sign": {"agree": 2, "disagree": 0}, "on_each_pair's_order": {"agree": 1, "disagree": 0}}, "all methods": {"on_each_member's_sign": {"agree": 2, "disagree": 0}, "on_each_pair's_order": {"agree": 1, "disagree": 0}}, "HSE06-D3(BJ) against r²SCAN+rVV10": {"on_each_member's_sign": {"agree": 2, "disagree": 0}, "on_each_pair's_order": {"agree": 1, "disagree": 0}, "mean_difference": -0.195, "mean_absolute_difference_as_percent_of_the_mean_size": 10.1, "mean_absolute_difference_in_changes_between_members_as_percent_of_their_mean_size": 0.5}, "rev-vdW-DF2 against r²SCAN+rVV10": {"on_each_member's_sign": {"agree": 2, "disagree": 0}, "on_each_pair's_order": {"agree": 1, "disagree": 0}, "mean_difference": 0.3, "mean_absolute_difference_as_percent_of_the_mean_size": 15.5, "mean_absolute_difference_in_changes_between_members_as_percent_of_their_mean_size": 13.9}, "RPBE against r²SCAN+rVV10": {"on_each_member's_sign": {"agree": 2, "disagree": 0}, "on_each_pair's_order": {"agree": 1, "disagree": 0}, "mean_difference": 0.235, "mean_absolute_difference_as_percent_of_the_mean_size": 12.1, "mean_absolute_difference_in_changes_between_members_as_percent_of_their_mean_size": 10.4}}}, {"quantity": "the segregation energy from a deep layer to the lowest site in the second outermost layer of the atoms that it replaces, with any cover left in place, in eV", "methods_and_checks": ["Plane-wave PAW DFT on slabs in the DFT code, with no zero-point terms. The structures were relaxed with r²SCAN+rVV10, and any other method is a single point on those. This sort of step missed our check against measurements. Against 6 measured segregation enthalpies on Si(001) and Ge(001), r²SCAN+rVV10 was off by 0.29 eV on average (53% of their mean size), and too low in 4. On the same structures the error was 0.30 eV (53%) in HSE06-D3(BJ), 0.26 eV (47%) in rev-vdW-DF2, 0.28 eV (51%) in RPBE. Of 9 differences over 0.3 eV between those cases, r²SCAN+rVV10 had the right sign in 8, and was off by 0.39 eV (72%) on average. The references are all one laboratory's, from growth that may not have reached equilibrium, and no compound was checked. RPBE has no dispersion term, so can put a state that dispersion binds, as it does a large adsorbed molecule, far too high. The methods' agreement is therefore also counted without it. "], "members": [{"member": "Cl", "note": "Its own record lists a doubt.", "r²SCAN+rVV10": -0.43, "HSE06-D3(BJ)": -0.47, "rev-vdW-DF2": -0.39, "RPBE": -0.41}, {"member": "H", "note": "Its own record lists a doubt.", "r²SCAN+rVV10": -0.33, "HSE06-D3(BJ)": -0.41, "rev-vdW-DF2": -0.26, "RPBE": -0.28}, {"member": "none", "note": "Its own record lists a doubt. On a finer k-mesh, r²SCAN+rVV10 gives -1.46 eV.", "r²SCAN+rVV10": -1.41, "HSE06-D3(BJ)": -1.57, "rev-vdW-DF2": -1.05, "RPBE": -1.13}], "agreement": {"margin": 0.03, "all methods but RPBE": {"on_each_member's_sign": {"agree": 3, "disagree": 0}, "on_each_pair's_order": {"agree": 3, "disagree": 0}}, "all methods": {"on_each_member's_sign": {"agree": 3, "disagree": 0}, "on_each_pair's_order": {"agree": 3, "disagree": 0}}, "HSE06-D3(BJ) against r²SCAN+rVV10": {"on_each_member's_sign": {"agree": 3, "disagree": 0}, "on_each_pair's_order": {"agree": 3, "disagree": 0}, "mean_difference": -0.0933, "mean_absolute_difference_as_percent_of_the_mean_size": 12.9, "mean_absolute_difference_in_changes_between_members_as_percent_of_their_mean_size": 11.1}, "rev-vdW-DF2 against r²SCAN+rVV10": {"on_each_member's_sign": {"agree": 3, "disagree": 0}, "on_each_pair's_order": {"agree": 3, "disagree": 0}, "mean_difference": 0.157, "mean_absolute_difference_as_percent_of_the_mean_size": 21.7, "mean_absolute_difference_in_changes_between_members_as_percent_of_their_mean_size": 29.6}, "RPBE against r²SCAN+rVV10": {"on_each_member's_sign": {"agree": 3, "disagree": 0}, "on_each_pair's_order": {"agree": 3, "disagree": 0}, "mean_difference": 0.117, "mean_absolute_difference_as_percent_of_the_mean_size": 16.1, "mean_absolute_difference_in_changes_between_members_as_percent_of_their_mean_size": 24.1}}}, {"quantity": "the segregation energy from a deep layer to a bare top site, whose covering atom goes to the gas as half a molecule, in eV", "methods_and_checks": ["Plane-wave PAW DFT on slabs in the DFT code, with no zero-point terms. The structures were relaxed with r²SCAN+rVV10, and any other method is a single point on those. This sort of step missed our check against measurements. Against 6 measured segregation enthalpies on Si(001) and Ge(001), r²SCAN+rVV10 was off by 0.29 eV on average (53% of their mean size), and too low in 4. On the same structures the error was 0.30 eV (53%) in HSE06-D3(BJ), 0.26 eV (47%) in rev-vdW-DF2, 0.28 eV (51%) in RPBE. Of 9 differences over 0.3 eV between those cases, r²SCAN+rVV10 had the right sign in 8, and was off by 0.39 eV (72%) on average. The references are all one laboratory's, from growth that may not have reached equilibrium, and no compound was checked. RPBE has no dispersion term, so can put a state that dispersion binds, as it does a large adsorbed molecule, far too high. The methods' agreement is therefore also counted without it. "], "members": [{"member": "Cl", "note": "Its own record lists a doubt.", "r²SCAN+rVV10": 0.14, "HSE06-D3(BJ)": 0.11, "rev-vdW-DF2": 0.14, "RPBE": -0.18}, {"member": "H", "note": "Its own record lists a doubt. The program warned of one of its states in HSE06-D3(BJ).", "r²SCAN+rVV10": -1.29, "HSE06-D3(BJ)": -1.32, "rev-vdW-DF2": -1.2, "RPBE": -1.29}], "agreement": {"margin": 0.03, "all methods but RPBE": {"on_each_member's_sign": {"agree": 2, "disagree": 0}, "on_each_pair's_order": {"agree": 1, "disagree": 0}}, "all methods": {"on_each_member's_sign": {"agree": 1, "disagree": 1}, "on_each_pair's_order": {"agree": 1, "disagree": 0}}, "HSE06-D3(BJ) against r²SCAN+rVV10": {"on_each_member's_sign": {"agree": 2, "disagree": 0}, "on_each_pair's_order": {"agree": 1, "disagree": 0}, "mean_difference": -0.03, "mean_absolute_difference_as_percent_of_the_mean_size": 4.2, "mean_absolute_difference_in_changes_between_members_as_percent_of_their_mean_size": 0.0}, "rev-vdW-DF2 against r²SCAN+rVV10": {"on_each_member's_sign": {"agree": 2, "disagree": 0}, "on_each_pair's_order": {"agree": 1, "disagree": 0}, "mean_difference": 0.045, "mean_absolute_difference_as_percent_of_the_mean_size": 6.3, "mean_absolute_difference_in_changes_between_members_as_percent_of_their_mean_size": 6.3}, "RPBE against r²SCAN+rVV10": {"on_each_member's_sign": {"agree": 1, "disagree": 1}, "on_each_pair's_order": {"agree": 1, "disagree": 0}, "mean_difference": -0.16, "mean_absolute_difference_as_percent_of_the_mean_size": 22.4, "mean_absolute_difference_in_changes_between_members_as_percent_of_their_mean_size": 22.4}}}]}